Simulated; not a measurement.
{"formula": "BaSrYNbO6", "space_group": "P-1", "property": "spin–orbit splittings at the band edges", "method": {"name": "r²SCAN with spin–orbit coupling", "program": "dft", "known_error": "In our tests on 11 semiconductors with no atom heavier than tellurium, r²SCAN's split-off energies were typically 5% under the measured ones (in Carrier and Wei, arXiv:cond-mat/0403409), while its gaps are usually too narrow, and its spin splittings have had only one test against measurement (Sakano et al., arXiv:1205.3005)."}, "notes": ["The bands, and so the gap, were made self-consistent with spin–orbit coupling, with no atom moved.", "The crystal has an inversion, which with time reversal keeps every level twofold, so no band's spins are split.", "Coordinates of k are in the reciprocal axes of the conventional cell.", "The remaining notes are on the crystal's structure and ground state.", "In a wide-gap oxide of Ti, V, Nb, Ta, Mo or W, the gap in r²SCAN is typically 0 to 15% below the measured edge of absorption, by our tests."], "values": {"r²SCAN_gap_without_the_coupling_eV": 3.72, "r²SCAN_gap_with_the_coupling_eV": 3.72, "valence_top_at": "near k = (0.29, −0.25, 0)", "conduction_bottom_at": "Γ", "valence_spin_splitting_meV": 0, "valence_spin_splitting_coefficient_α_eV_Å": 0, "conduction_spin_splitting_meV": 0, "conduction_spin_splitting_coefficient_α_eV_Å": 0}, "structure": {"cell": {"a": 5.917, "b": 5.917, "c": 8.355, "alpha": 89.8, "beta": 89.9, "gamma": 89.63}, "sites": [["Ba", "2i", 0.0051, 0.5111, 0.2501], ["Sr", "2i", 0.5017, 0.0177, 0.2496], ["Y", "1a", 0, 0, 0], ["Y", "1h", 0.5, 0.5, 0.5], ["Nb", "1b", 0, 0, 0.5], ["Nb", "1e", 0.5, 0.5, 0], ["O", "2i", 0.0631, 0.9779, 0.7351], ["O", "2i", 0.2118, 0.2596, 0.4852], ["O", "2i", 0.2386, 0.2904, 0.0116], ["O", "2i", 0.2621, 0.7925, 0.4565], ["O", "2i", 0.2964, 0.7661, 0.0425], ["O", "2i", 0.4539, 0.5432, 0.7648]], "relaxed_in": "r²SCAN", "starting_structure": "a calculated one from the Alexandria database"}, "ground_state": {"method": "r²SCAN", "program": "dft", "energy_above_hull_meV_per_atom": 13, "magnetic_order": "none"}, "notes_on_the_results": {"notes": ["Without the coupling, neither edge is a threefold level that lies clear of the other bands, so no split-off energy is given."]}, "run_times": {"this_property": ["r²SCAN+SOC single point with band energies (20 atoms, 36 k-points, with a search for the band edges over many further k-points): 21 s on 16 vCPUs (AMD EPYC)."]}}